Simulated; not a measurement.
{"material": "amorphous Si₄₅Al₂₃Zn₂₁Ba₁₁ oxide", "nominal_atomic_percent": {"Al": 8.97, "Ba": 4.29, "O": 61.01, "Si": 17.54, "Zn": 8.19}, "how_its_cells_were_made": "The learned potential PET-MAD-S 1.6 cooled 6 melts of about 100 atoms (starting temperature 3700 to 4400 K) at 81 to 96 K/ps, with its pressure corrected to DFT's, to 45% of their starting temperature, and then to 300 K in a few ps. VASP, in r²SCAN+rVV10 without spin, then relaxed each glass's atoms and volume at 0 K. Springs kept the hot anions from pairing. So fast a quench leaves more disorder than a real glass has, and the composition may really crystallise or unmix.", "cells": 6, "density": {"method": "The volume that VASP's r²SCAN+rVV10 gave after the learned potential's quench.", "known_error": "It was 4% from the measured density (root mean square) in 45 oxide glasses and dense films.", "g_per_cm3": 3.35}, "thermal_conductivity": {"method": "Calculated by the harmonic theory of Allen and Feldman, in r²SCAN+rVV10 without spin, by our plane-wave PAW DFT code. That relaxed each cell's atoms again at its volume, to 0.003 eV/Å, and found its force constants by perturbation theory, at 500 eV and Γ. They were interpolated to 4×4×4 wavevectors, with the long-ranged forces of the Born charges. A mode's diffusivity sums its couplings to the others by the heat flux, and we gave that sum's delta function a Gaussian's standard deviation of 1.3 to 1.4 meV, which is four spacings of the lower half of the modes. The modes have Bose–Einstein statistics, and the structure is frozen at every temperature. Anharmonicity, the long free paths of sound waves, any electrons' heat and a film's interfaces are left out.", "known_error": "It usually reads low, and it failed its check on films. For about 55 bulk oxide glasses at room temperature, it gave a median 0.8 of the measured value, and 0.65 to 1.1 for eight in ten. About a quarter of those were measured as diffusivities, which we multiplied by our own heat capacities. For 19 oxide and nitride films the median was 0.8 too, but that range was 0.5 to 1.6, and it predicted the changes between one laboratory's films no better than assuming none. In–Zn and In–Ga–Zn oxides read 0.45 to 0.75, and no oxide of Hf or Zr could be checked. Other temperatures are nearly unchecked, and the cold values can be much lower still, as Si₃N₄'s was at 100 K.", "numerical_tests": "In tests on three to fourteen oxide cells each, other k-points, a higher cutoff or HSE06 moved the value at 300 K by under 2%. Twice the atoms moved Al₂O₃'s by 2%, and SiO₂'s by −1 ± 8%. VASP's force constants, with our own sum, agreed within 3% in two cells.", "at_300_k_w_per_m_k": 0.701, "its_standard_error_over_the_cells": 0.01, "by_cell_at_300_k_w_per_m_k": {"1": 0.681, "2": 0.696, "3": 0.695, "4": 0.739, "5": 0.74, "6": 0.653}, "thermal_diffusivity_at_300_k_mm2_per_s": 0.359, "by_temperature_w_per_m_k": {"100 K": 0.374, "150 K": 0.502, "200 K": 0.59, "250 K": 0.653, "300 K": 0.701, "400 K": 0.765, "500 K": 0.804, "600 K": 0.829}}, "minimum_thermal_conductivity": {"method": "Cahill and Pohl's formula, for comparison, with the speeds of sound from Voigt's averages of VASP's r²SCAN+rVV10 elastic constants. For those a learned potential proposed how the ions follow a strain.", "known_error": "For about 75 oxides and nitrides, the value at 300 K was a median 1.0 times the measured one, and 0.7 to 1.6 for eight in ten. Such cells' Young's moduli average about a fifth under the measured ones, so the speeds are probably a tenth low.", "longitudinal_and_transverse_speeds_km_per_s": [5.31, 2.88], "at_300_k_w_per_m_k": 0.94, "at_high_temperature_w_per_m_k": 1.1}, "thermodynamics": {"method": "Our harmonic sums over the same r²SCAN+rVV10 modes of our DFT code, at constant volume.", "known_error": "They weren't checked against measurements. They leave out anharmonicity, expansion, the glass transition and the configurational entropy.", "heat_capacity_j_per_g_k": {"100 K": 0.241, "150 K": 0.354, "200 K": 0.446, "250 K": 0.521, "300 K": 0.583, "400 K": 0.672, "500 K": 0.73, "600 K": 0.769}, "vibrational_entropy_at_300_k_j_per_k_and_mole_of_atoms": 17.5, "zero_point_energy_mev_per_atom": 88.4}, "vibrations": {"method": "Our sums over the same harmonic r²SCAN+rVV10 modes and Allen–Feldman diffusivities of our DFT code, with the cells pooled. A participation ratio is 1 where all atoms share a mode's energy equally.", "known_error": "They weren't checked against measurements. In four cells of various glasses, VASP's wavenumbers agreed within about 5 cm⁻¹ (root mean square). So small a cell describes the lowest band poorly, and overstates a localised mode's participation ratio.", "columns": ["per cent of the modes", "their mean diffusivity in mm²/s", "per cent of the conductivity at 300 K", "their mean participation ratio at Γ", "per cent of the infrared intensity at Γ, by the Born charges of every cell"], "by_wavenumber_per_cm": {"0 to 100": [9.8, 0.545, 22.3, 0.18, 0.9], "100 to 200": [15.1, 0.471, 28.8, 0.38, 2.5], "200 to 300": [12.7, 0.381, 18.2, 0.43, 2.8], "300 to 400": [12.1, 0.312, 12.7, 0.42, 5.4], "400 to 500": [10.6, 0.25, 7.7, 0.39, 8.4], "500 to 600": [7.5, 0.204, 3.8, 0.28, 6.9], "600 to 700": [6.5, 0.202, 2.6, 0.26, 7.6], "700 to 800": [5.8, 0.163, 1.5, 0.2, 8.6], "800 to 900": [3.5, 0.085, 0.4, 0.08, 10.9], "900 to 1000": [6.8, 0.125, 0.8, 0.14, 20.7], "1000 to 1100": [7.2, 0.19, 1.0, 0.15, 19.1], "1100 to 1200": [2.4, 0.188, 0.3, 0.09, 6.0], "1200 to 1300": [0.2, 0.091, 0.0, 0.04, 0.2]}}, "dielectric_response": {"method": "Perturbation theory in r²SCAN+rVV10 by our DFT code, on a shifted 2×2×2 mesh, with the ions' part from the harmonic modes at Γ. One soft mode can dominate that part in a cell, so these are medians over every cell.", "known_error": "These weren't themselves checked against measurements. In 356 oxide cells both constants were a median 2% above those of a method in VASP, whose static constant erred by about 25% against measured oxides. That one was 1.6 to 1.8 times too high for five of nine films with much La or Zr, and only 0.4 to 0.6 of the four highest measured constants, those of Nb₂O₅, SrTa₂O₆, LaLuO₃ and a bismuth borate.", "electronic_dielectric_constant": 2.63, "static_dielectric_constant": 7.66, "mean_born_charges_e": {"Al": 2.66, "Ba": 2.63, "O": -1.74, "Si": 3.11, "Zn": 2.0}}, "run_times": ["r²SCAN+rVV10 relaxation, perturbation theory with a field and Allen–Feldman sums in our DFT code, 6 runs (97 to 103 atoms): 419 to 569 s each on 16 vCPUs (AMD EPYC)."]}